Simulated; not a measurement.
{"material": "amorphous SrTiO₃", "defect": "F in place of O", "method": "These results are calculated by density functional theory, in the hybrid HSE06 unless a key names another functional. The film is modelled by 6 periodic cells, with no surface, which were chosen from 8 for a low energy and a wide gap. First the learned potential PET-MAD-S 1.6 quenched them from the melt at about 60 K/ps, with springs to keep hot anions from pairing. r²SCAN then aged each by keeping whichever of over 100 local disturbances lowered it, and r²SCAN+rVV10 relaxed it to zero stress. Plain r²SCAN then relaxed its atoms once more. Each site is a random O atom of a cell. The film only relaxes about the defect, and isn't melted or annealed with it, so an impurity that was there during growth may be bonded otherwise. Our plane-wave PAW DFT code relaxed each charge at fixed volume and spin, first in r²SCAN (500 eV) from distorted starts and from the neighbouring charges' structures, and then in HSE06 (450 eV) from the best of those, at Γ. Spin–orbit coupling and zero-point motion are left out. Charged cells have Kumagai and Oba's correction, and vertical levels that of Gake et al., both in our own code, with the film's dielectric constants from perturbation theory in r²SCAN, at Γ in one to three of its cells.", "known_error": "In our tests, mostly on vacancies, H and main-group guests in oxides and nitrides, a site's thermodynamic level in HSE06 moved by 0.05 eV in VASP at the same structures (root mean square), by 0.2 in a cell four times as large, and by 0.2 with 60% more starts, which moved a mean of six sites by 0.1. Most hardly moved, and a few by 1 eV or more. Those starts moved HSE06's vertical levels by 0.4 eV, and formation energies in both HSE06 and r²SCAN by 0.2, apart from two sites in Si₃N₄. Where we compared them, HSE06's gaps of such cells lay from about 1.5 eV under measured ones (SiO₂ and AlN) to about 1 over (Nb₂O₅), so whether a level near an edge is in a real film's gap isn't settled.", "check_against_measurements": "In HSE06, eleven vertical levels in amorphous oxides were 0.9 eV from measured absorption, photoemission and detrapping energies (root mean square), which misses our bar of 0.6, though an absorption also has the attraction that these leave out. The error in a change was 1.2 eV, against 2.1 for predicting none. HSE06's thermodynamic levels in two silicate glasses failed against redox potentials in melts: under 80% of pairs were in order, and changes were worse than predicting none. A melt compensates each charge and these cells don't, and the errors follow the defect's charge, by about 1 eV for each unit.", "definitions": "A level is the Fermi level at which two relaxed charges are equal in energy, whatever barrier lies between them. A vertical level keeps the atoms of its first charge, and has no attraction between electron and hole. Each method's edges are its own highest filled and lowest empty levels of the same cell with nothing added. They can be tail states, and they and the film's own traps can lie on the miscoordinated atoms that a fast quench leaves. U is the level at which a charge gains an electron less that at which it loses one. It is given only at sites where every carrier is on or beside the defect, so its mean needn't be the difference of the mean levels. A carrier counts as spread if under about half of it lies in a sphere of 15 atoms' volume. So small a cell can't hold a shallow, hydrogen-like state. A state with no unpaired electron is spin-restricted. Each method has its own state of each charge, which is the lowest that it found, except that one with a spread carrier has to be 0.7 eV lower to count, and one with a carrier trapped elsewhere 0.5 eV. Charges that weren't tried can be lower, as the film itself can trap further carriers. A bond is any contact within 0.45 Å of the covalent radii's sum that no third atom bridges at over 80°. Formation energies have the Fermi level at the method's own valence edge, and exchange atoms with F₂ molecules and O₂ molecules. They leave out what the glass itself gained, where undoing the defect shows a gain. An atom's spin or share is that in its Voronoi cell.", "charges_tried": ["+1", "0", "−1"], "site": "6 of 6", "place_angstrom": [5.13, 7.46, 9.71], "bonds_of_the_O_that_was_there_in_r2scan": "Ti at 1.87, Ti at 1.90, Sr at 2.42, Sr at 2.95 Å", "the_host_cells_atoms_by_number_of_bonds_in_r2scan": {"O": {"3": 15, "4": 42, "5": 6}, "Sr": {"6": 11, "7": 8, "8": 1, "9": 1}, "Ti": {"4": 4, "5": 14, "6": 3}}, "structure_before_relaxing_made_from_the_r2scan_host": {"lattice_angstrom": [[11.464, -0.147, -0.447], [-0.154, 11.948, -0.421], [-0.447, -0.413, 11.428]], "positions_angstrom": {"O1": [4.31, 3.38, 9.36], "O2": [9.69, 2.87, 1.45], "O3": [8.08, 9.52, 4.26], "O4": [0.43, 6.87, 7.25], "O5": [6.58, 5.36, 3.87], "O6": [7.07, 0.87, 1.46], "O7": [7.52, 3.92, 6.36], "O8": [5.19, -0.93, 2.92], "O9": [7.19, 2.65, 3.82], "O10": [8.88, 6.12, 5.21], "O11": [7.05, 2.69, 9.05], "O12": [3.0, 1.27, 5.42], "O13": [4.78, 1.73, 2.46], "O14": [0.93, 8.01, 1.34], "O15": [8.18, -0.38, 10.66], "O16": [4.66, 0.26, 7.65], "O17": [10.14, 4.43, 7.77], "O18": [1.79, -0.39, 3.72], "O19": [7.83, 6.13, 10.12], "O20": [3.42, 10.36, 5.35], "O21": [0.75, 3.83, 2.87], "O22": [0.67, 9.39, 8.2], "O23": [3.5, 4.39, 2.93], "O24": [7.54, 9.97, 1.96], "O25": [10.21, 2.98, 10.03], "O26": [7.76, 8.87, 10.9], "O27": [2.24, 0.09, 9.33], "O28": [3.18, 11.22, 0.6], "O29": [6.79, 10.86, 7.37], "O30": [3.06, 5.73, 0.04], "O31": [0.88, 8.82, 4.51], "O32": [1.3, 3.81, 8.76], "O33": [4.83, 3.07, 6.74], "O34": [3.97, 6.83, 6.81], "O35": [10.84, 1.75, 5.72], "O36": [5.46, 8.34, 3.36], "O37": [3.59, 8.27, 0.69], "O38": [1.95, 7.58, 9.74], "O39": [10.67, 0.25, 8.13], "O40": [9.93, 7.79, 8.66], "O41": [2.42, 6.94, 3.24], "O42": [9.62, 3.89, 3.94], "O43": [1.74, 13.85, 0.25], "O44": [2.19, 4.71, 5.31], "O45": [6.28, 3.77, 1.0], "O46": [10.16, 11.2, 3.99], "O47": [0.96, -0.41, 6.83], "O48": [0.28, 11.16, 10.4], "O49": [0.02, 6.1, 3.89], "O50": [5.96, 10.94, -0.27], "O51": [9.46, 11.41, 1.33], "O52": [9.42, 10.22, 6.47], "O53": [11.48, 5.94, 9.88], "O54": [5.78, 5.48, 8.02], "O55": [9.65, 5.66, 1.39], "O56": [6.95, 8.0, 7.32], "O57": [5.99, 10.86, 4.99], "O58": [8.29, 12.49, 5.51], "O59": [6.77, 7.04, 0.91], "O60": [4.46, 1.14, -0.2], "O61": [4.41, 9.28, 7.78], "O62": [10.13, 8.52, 2.48], "Sr63": [3.89, 3.49, 0.31], "Sr64": [10.22, 7.59, -0.14], "Sr65": [6.01, 0.56, 9.74], "Sr66": [2.36, 1.96, 3.14], "Sr67": [8.29, 5.99, 7.67], "Sr68": [3.59, 9.28, 10.15], "Sr69": [4.72, 6.38, 1.99], "Sr70": [8.01, 7.13, 2.96], "Sr71": [2.77, 2.01, 7.79], "Sr72": [3.09, 5.48, 8.91], "Sr73": [3.0, 9.61, 2.59], "Sr74": [2.31, 8.43, 6.42], "Sr75": [10.79, 1.31, -0.15], "Sr76": [4.66, 5.04, 5.36], "Sr77": [9.36, 1.48, 3.55], "Sr78": [5.55, 1.36, 5.23], "Sr79": [10.24, 8.23, 5.43], "Sr80": [8.5, 9.7, 8.68], "Sr81": [-0.11, 4.65, 6.13], "Sr82": [9.02, 2.29, 7.72], "Sr83": [8.36, 4.29, -0.25], "Ti84": [6.25, 9.88, 3.34], "Ti85": [-0.22, 4.34, 9.6], "Ti86": [1.97, 5.11, 3.6], "Ti87": [6.66, 7.31, 10.78], "Ti88": [2.22, 7.31, 0.08], "Ti89": [5.35, 7.49, 7.83], "Ti90": [0.61, 7.66, 3.21], "Ti91": [0.2, 7.6, 8.84], "Ti92": [10.5, 12.01, 5.73], "Ti93": [10.42, 4.31, 2.32], "Ti94": [2.57, 0.51, -0.16], "Ti95": [5.1, 0.06, 1.31], "Ti96": [4.94, 10.64, 6.63], "Ti97": [9.34, 10.14, 2.73], "Ti98": [2.25, -0.34, 5.41], "Ti99": [7.82, 10.8, 5.8], "Ti100": [5.7, 3.65, 8.21], "Ti101": [0.48, 11.2, 8.55], "Ti102": [7.86, 11.07, 0.25], "Ti103": [7.96, 4.55, 4.74], "Ti104": [6.44, 2.46, 2.19], "F105": [5.13, 7.46, 9.71]}}, "gap_in_hse06_ev": 4.64, "gap_in_r2scan_ev": 3.29, "levels": [{"charges": "+1/0", "above_valence_edge_in_hse06_ev": 3.8, "below_conduction_edge_in_hse06_ev": 0.84, "above_valence_edge_in_r2scan_ev": 3.09, "notes_on_hse06": ["Here the spin changes on the atoms beside the F, and hardly on the F itself."]}, {"charges": "0/−1", "above_valence_edge_in_hse06_ev": 3.87, "below_conduction_edge_in_hse06_ev": 0.77, "above_valence_edge_in_r2scan_ev": 3.24, "notes_on_hse06": ["Here a carrier lies mainly on the film's atoms beyond the defect's first neighbours at charge −1, in a trap that the film has anyway or that the defect made."]}], "vertical_levels": [{"from_charge": "0", "to_charge": "+1", "above_valence_edge_in_hse06_ev": 2.51, "below_conduction_edge_in_hse06_ev": 2.13}], "states_in_hse06": [{"charge": "+1", "unpaired_electrons": 0, "lowest_of_the_charges_tried_at_fermi_levels": "below 3.80 eV", "formation_energy_in_hse06_ev": -3.24, "formation_energy_in_r2scan_ev": -2.54, "correction_included_in_hse06_ev": 0.1, "bonds_of_the_added_F": "Ti at 2.00, Ti at 2.20, Sr at 2.42 Å", "unpaired_electrons_tried_in_either_method": [0], "starts": {"HSE06": 1, "r²SCAN": 8}, "largest_force_ev_per_angstrom": 0.026, "relaxed_positions_of_atoms_that_moved_over_0.15_angstrom": {"O1": [4.15, 3.29, 9.39], "O2": [9.94, 2.91, 1.56], "O4": [0.62, 6.85, 7.26], "O5": [6.77, 5.43, 3.72], "O7": [7.42, 4.25, 6.34], "O10": [8.9, 6.35, 5.22], "O11": [6.92, 2.79, 9.09], "O16": [4.65, 0.02, 7.69], "O19": [7.93, 6.01, 10.11], "O20": [3.35, 10.23, 5.36], "O21": [0.86, 3.91, 3.31], "O23": [3.6, 4.48, 3.11], "O29": [6.72, 10.48, 7.32], "O32": [1.18, 3.67, 8.63], "O33": [4.9, 2.91, 6.82], "O34": [5.17, 7.27, 6.0], "O35": [10.68, 1.75, 5.8], "O36": [5.48, 8.41, 3.15], "O44": [2.46, 5.26, 5.51], "O49": [0.08, 6.23, 3.97], "O53": [11.57, 5.8, 9.8], "O54": [5.15, 5.51, 8.0], "O56": [6.95, 7.85, 8.36], "O58": [8.16, 12.43, 5.64], "O59": [6.83, 7.17, 0.69], "O61": [4.25, 8.99, 7.77], "Sr67": [8.45, 6.09, 7.68], "Sr69": [4.87, 6.39, 1.91], "Sr70": [8.05, 7.25, 2.81], "Sr71": [2.77, 1.86, 7.81], "Sr72": [2.83, 5.34, 9.03], "Sr74": [2.63, 7.87, 5.86], "Sr76": [4.98, 4.93, 5.35], "Sr78": [5.47, 1.2, 5.2], "Sr79": [10.43, 8.29, 5.43], "Sr80": [8.65, 9.75, 8.7], "Sr81": [0.08, 4.56, 6.18], "Sr82": [8.85, 2.37, 7.66], "Ti86": [2.14, 5.27, 3.75], "Ti87": [6.81, 7.32, 10.54], "Ti93": [10.54, 4.36, 2.44], "Ti96": [4.86, 10.42, 6.62], "Ti98": [2.17, -0.47, 5.43], "Ti100": [5.51, 3.66, 8.3], "Ti103": [8.07, 4.79, 4.76], "F105": [4.93, 7.31, 9.86]}}, {"charge": "0", "unpaired_electrons": 1, "carriers": "on or beside the defect", "lowest_of_the_charges_tried_at_fermi_levels": "above 3.80 eV and below 3.87 eV", "formation_energy_in_hse06_ev": 0.56, "formation_energy_in_r2scan_ev": 0.55, "bonds_of_the_added_F": "Ti at 2.02, Ti at 2.29, Sr at 2.40, Sr at 2.77 Å", "atoms_with_most_spin": [{"atom": "Ti89", "spin": 0.71, "from_the_added_atom_angstrom": 2.3, "bonds": "O at 1.76, O at 1.90, O at 1.98, O at 2.01, F at 2.29 Å"}], "other_minima": [{"uncorrected_energy_over_this_in_hse06_ev": -0.1, "unpaired_electrons": 1, "carriers": "some trapped elsewhere in the film"}, {"uncorrected_energy_over_this_in_hse06_ev": 0.53, "unpaired_electrons": 1}], "unpaired_electrons_tried_in_either_method": [1], "starts": {"HSE06": 3, "r²SCAN": 11}, "largest_force_ev_per_angstrom": 0.016, "relaxed_positions_of_atoms_that_moved_over_0.15_angstrom": {"O1": [4.18, 3.29, 9.38], "O2": [9.93, 2.91, 1.56], "O4": [0.58, 6.88, 7.25], "O5": [6.76, 5.42, 3.73], "O7": [7.47, 4.17, 6.32], "O10": [8.87, 6.35, 5.25], "O16": [4.65, 0.09, 7.67], "O19": [7.95, 6.0, 10.16], "O21": [0.86, 3.92, 3.24], "O23": [3.59, 4.49, 3.1], "O29": [6.73, 10.53, 7.32], "O32": [1.21, 3.78, 8.63], "O33": [4.89, 2.91, 6.79], "O34": [4.96, 7.22, 5.97], "O36": [5.48, 8.42, 3.16], "O44": [2.41, 5.2, 5.5], "O49": [0.06, 6.23, 3.98], "O54": [5.39, 5.43, 8.0], "O56": [6.88, 7.88, 8.57], "O58": [8.2, 12.45, 5.63], "O59": [6.81, 7.19, 0.71], "O61": [4.27, 9.12, 7.76], "Sr69": [4.85, 6.41, 1.9], "Sr70": [8.02, 7.25, 2.81], "Sr72": [2.99, 5.41, 9.01], "Sr74": [2.6, 7.9, 5.91], "Sr76": [4.95, 4.92, 5.34], "Sr78": [5.44, 1.22, 5.19], "Sr79": [10.4, 8.29, 5.46], "Sr81": [0.06, 4.61, 6.21], "Sr82": [8.9, 2.38, 7.67], "Ti86": [2.12, 5.27, 3.75], "Ti87": [6.82, 7.32, 10.52], "Ti89": [5.26, 7.41, 7.7], "Ti93": [10.53, 4.37, 2.44], "Ti96": [4.84, 10.47, 6.61], "Ti100": [5.56, 3.62, 8.28], "Ti103": [8.08, 4.78, 4.76], "F105": [4.88, 7.2, 9.94]}}, {"charge": "−1", "unpaired_electrons": 2, "carriers": "some trapped elsewhere in the film", "lowest_of_the_charges_tried_at_fermi_levels": "above 3.87 eV", "formation_energy_in_hse06_ev": 4.42, "formation_energy_in_r2scan_ev": 3.79, "correction_included_in_hse06_ev": 0.12, "bonds_of_the_added_F": "Ti at 2.03, Ti at 2.28, Sr at 2.42, Sr at 2.77 Å", "atoms_with_most_spin": [{"atom": "Ti95", "spin": 0.8, "from_the_added_atom_angstrom": 5.1, "bonds": "O at 1.94, O at 1.97, O at 2.06, O at 2.07, O at 2.14, O at 2.15 Å"}, {"atom": "Ti89", "spin": 0.71, "from_the_added_atom_angstrom": 2.3, "bonds": "O at 1.76, O at 1.90, O at 1.98, O at 2.01, F at 2.28 Å"}], "other_minima": [{"uncorrected_energy_over_this_in_hse06_ev": 0.66, "unpaired_electrons": 0}], "unpaired_electrons_tried_in_either_method": [0, 2], "starts": {"HSE06": 2, "r²SCAN": 20}, "largest_force_ev_per_angstrom": 0.047, "relaxed_positions_of_atoms_that_moved_over_0.15_angstrom": {"O1": [4.18, 3.29, 9.37], "O2": [9.94, 2.93, 1.56], "O4": [0.62, 6.87, 7.26], "O5": [6.8, 5.45, 3.72], "O7": [7.5, 4.2, 6.31], "O10": [8.9, 6.39, 5.26], "O12": [2.89, 1.17, 5.45], "O13": [4.64, 1.85, 2.49], "O16": [4.66, 0.09, 7.68], "O19": [7.98, 6.0, 10.16], "O21": [0.87, 3.96, 3.23], "O23": [3.61, 4.56, 3.1], "O26": [7.94, 8.83, 10.95], "O28": [3.1, 11.15, 0.48], "O29": [6.75, 10.55, 7.33], "O32": [1.23, 3.77, 8.63], "O33": [4.91, 2.89, 6.78], "O34": [4.98, 7.21, 5.97], "O36": [5.52, 8.44, 3.15], "O41": [2.45, 7.12, 3.34], "O44": [2.43, 5.21, 5.51], "O49": [0.07, 6.27, 3.98], "O50": [6.07, 10.89, -0.39], "O54": [5.4, 5.42, 8.0], "O56": [6.9, 7.87, 8.56], "O59": [6.84, 7.16, 0.7], "O61": [4.29, 9.12, 7.76], "Sr69": [4.89, 6.41, 1.88], "Sr70": [8.05, 7.31, 2.8], "Sr74": [2.62, 7.92, 5.91], "Sr76": [4.97, 4.91, 5.33], "Sr78": [5.38, 1.19, 5.11], "Sr79": [10.43, 8.33, 5.48], "Sr81": [0.08, 4.61, 6.21], "Sr82": [8.91, 2.4, 7.67], "Ti86": [2.13, 5.31, 3.76], "Ti87": [6.85, 7.32, 10.52], "Ti89": [5.27, 7.41, 7.69], "Ti93": [10.54, 4.39, 2.43], "Ti96": [4.87, 10.48, 6.63], "Ti98": [2.15, -0.46, 5.4], "Ti100": [5.57, 3.61, 8.27], "Ti103": [8.11, 4.83, 4.77], "F105": [4.91, 7.19, 9.94]}}]}